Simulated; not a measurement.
{"formula": "TiAl3", "space_group": "Pm-3m", "property": "dilute substitutional solute", "of": {"solute": "Bi"}, "method": {"name": "r²SCAN supercell, relaxed in a fixed cell and corrected for its strain", "program": "dft", "known_error": "In pure non-magnetic metals, plain r²SCAN missed 22 measured heats of solution by 0.13 eV on average and up to 0.5, 32 changes of volume by 0.6 Å³ and up to 3.8, with transition metals' the worst, and 18 bindings with a vacancy by 0.07 eV and up to 0.2, and all three heats at saturation were 0.3 to 0.7 eV too high; no compound was checked."}, "notes": ["One atom of Bi took the place of one of Al or Ti in a supercell of 48 atoms that repeats every 9.7 Å, and the atoms were relaxed in the fixed cell. Each of two unlike sites was calculated."], "caution": "Some of these results are doubtful; see the notes after them.", "values": {"replaces": "Al", "heat_of_solution_from_its_element_eV": 2.75, "chemical_potential_of_the_replaced_atom_for_that_heat_from_its_element_eV": -0.22, "heat_of_solution_at_saturation_eV": 2.75, "change_of_volume_Å3_per_solute_atom": 14.1, "strongest_binding_with_a_neighbouring_vacancy_that_is_not_rare_at_that_chemical_potential_eV": 0.6, "that_vacancy_is_of": "Ti"}, "structure": {"cell": {"a": 3.956}, "sites": [["Ti", "1a", 0, 0, 0], ["Al", "3c", 0, 0.5, 0.5]], "relaxed_in": "r²SCAN", "starting_structure": "a calculated one from the Materials Cloud three-dimensional crystals database, as copied in the data set Massive Atomic Diversity"}, "ground_state": {"method": "r²SCAN", "program": "dft", "energy_above_hull_meV_per_atom": 33, "magnetic_order": "none"}, "notes_on_the_results": {"notes": ["Its heat of solution on Al is 2.75 eV, counted from rhombohedral Bi (space group R-3m). That is for the growth of the host that favours the solute most, with a chemical potential, counted from the element at 0 K, of −0.22 eV for Al, in equilibrium with solid Ti₃Al₇ from Alexandria. The heat would be 3.17 eV on Ti, in the growth that favours each. So those differences needn't be site preferences. The Bi prefers the site of Al to that of Ti by 1.09 eV where the host is grown poorest in Al, and the site of Al to that of Ti by 0.21 eV where it is poorest in Ti. None of the compounds of Bi that were calculated would form first in that growth, so the heat at saturation is the same. The higher the heat at saturation, the less dissolves.", "With the Bi on Al, relaxing moves the nearest atoms: 4 Ti by 0.05 Å outwards; 8 Al by 0.11 Å outwards. The Bi stays on the site, and as nearest neighbours has 4 Ti at 2.85 Å and 8 Al at 2.91 Å. By the cell's stress and the host's bulk modulus, each atom of Bi would swell the crystal by 14.1 Å³, or 91% of a mean atom's volume. For the fixed cell's strain, 0.06 eV has been taken off its energy there. For a large misfit, larger cells changed the heats by up to 0.2 eV in our three tests, and may change them by more. This state has no moments, and no run started with one on the solute.", "On Ti the Bi would change the volume by +19.2 Å³, and has 12 Al at 2.87 Å.", "Its binding energy with a vacancy of Ti at 2.80 Å is 0.60 eV, so they attract. There the Bi, which is on Al, moves 0.21 Å towards the empty site. With other neighbours it is 0.63 eV for Al at 2.80 Å. Each is counted from the solute and the vacancy in cells of their own, with every cell corrected for its strain. A lone vacancy takes 0.19 eV on Ti and 0.85 eV on Al, in the growth for which the heat of solution is given. A kind that takes over 0.3 eV more than the cheapest is rare, and its binding doesn't count.", "A vacancy of Ti at 2.80 Å gains 0.60 eV beside the Bi, and alone takes only 0.19 eV in the growth for which the heat of solution is given. So by these energies the Bi would make its own vacancy, and dissolve more cheaply than the heat of solution says, which is for the lone atom.", "No site between the atoms was calculated. Each cell was relaxed again after the Bi, or a lone vacancy's neighbour, had been pushed 0.3 Å off its place, so that no symmetry could hold it. That gained no more than 0.02 eV. A lower form may still have been missed. Zero-point motion and the entropy of vibrations are left out.", "The remaining notes are on the crystal's structure and ground state.", "The crystal lies 33 meV per atom above another structure of this formula, in space group I4/mmm."]}, "run_times": {"this_property": ["Choice of a supercell: 3 s on 16 vCPUs (Intel Xeon).", "r²SCAN single point, 3 runs (4 atoms, 2,592 k-points): 10 to 18 s each on 4 vCPUs, summing to 45 s.", "r²SCAN single point, 12 runs: from 23 s (48 atoms, 3×3×3 k-mesh, spin-polarised) to 2.9 min (47 atoms, 6×6×6 k-mesh) on 16 vCPUs (AMD EPYC), summing to 15 min.", "r²SCAN relaxation in a fixed cell, 18 runs (3×3×3 k-mesh): from 16 s (48 atoms, 4 steps) to 45 s (48 atoms, 6 steps) on 16 vCPUs, summing to 9.3 min.", "Together these used 6.5 vCPU-hours.", "Its runs, timed or not, include those on the perfect crystal, but not any shared ones behind its elements' energies and its competing phases."]}}